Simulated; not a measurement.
{"material": "amorphous SiO₂/largely crystalline HfO₂ with an oxide layer of 50% B and 50% Mo", "family": "dipole layers between amorphous silica and largely crystalline hafnia", "design": {"dopant": "Mo", "codopant": "B", "share": 50}, "added_cations_1e14_per_cm2": {"B": 3.63, "Mo": 3.63}, "method": "Learned potentials made this structure. NEP89 quenched the two films, and PET-MAD relaxed them, and then, with every mass set to 25 u, melted the middle of the stack at 5000 K, held it at 3200 K for 4.5 ps, cooled it to 1400 K in 9 ps and then to 100 K, and relaxed it. r²SCAN at 500 eV (PAW, Γ point, dipole correction) then relaxed it for up to 12 steps, towards 0.12 eV/Å. Atoms tagged 0 stayed where the potentials put them, and those tagged 2 moved as one body. The undoped stacks' and crystalline oxides' values were calculated beforehand in the DFT code, with the same PAW files. A threshold shift is the vacuum step of a blank, which is the same stack with a layer of HfO₂, less this stack's.", "check_against_measurements": "This method missed its check: for six elements, differences between mean shifts were 0.32 V off, where 0.25 was allowed and predicting no change gives 0.44. That supports a large change's direction, and not its size. The other quantities are unchecked. No measured shift was compared for B. No measured shift was compared for Mo.", "limits": "There is no silicon channel, gate metal or fixed charge, and the layer was put at the interface by hand. The potentials have no explicit long-range electrostatics. PET-MAD's energies favour large dipoles more than r²SCAN's do, so it probably exaggerates differences between layers. The slab's free faces can set its gap. The melt's height is fixed by an assumed volume for each oxide, which the added thickness mostly repeats.", "note": "This is one small glass. Its step scatters from glass to glass by 0.6 to 1.2 V, depending on the layer, so only the mean of many is a prediction. A state's shares are as the DFT code divides it among the atoms, and another division would give other shares.", "zero_of_the_shifts": "The blank only adds HfO₂ to HfO₂, which should shift nothing, yet its vacuum step lies 0.26 ± 0.05 V from that of the stack with no layer, for an unknown cause. So the zero of these shifts is unsure by about that much, and those from the blank were mostly more negative than the measured ones. This layer's mean shift is negative from the blank and positive from the stack with no layer, so the calculation doesn't show which way it moves a threshold.", "threshold_shift_of_all_cells_V": {"mean": -0.224, "standard_error": 0.072, "cells": 122, "mean_from_the_stack_with_no_layer": 0.048}, "r2SCAN": {"vacuum_step_hafnia_less_silica_eV": -1.469, "slab_gap_eV": 2.633, "highest_filled_state_shares": {"Si": 0.01, "O": 0.94, "Hf": 0.04, "Mo": 0.0, "B": 0.01}, "lowest_empty_state_shares": {"Si": 0.0, "O": 0.4, "Hf": 0.03, "Mo": 0.56, "B": 0.01}, "threshold_shift_V": -0.553, "largest_force_left_eV_per_angstrom": 0.761, "dopants": {"B": {"effective_coordination_number": 3.33, "oxygen_bond_angstrom": 1.418, "share_of_its_oxygens_on_Si": 0.15, "share_of_its_oxygens_on_Hf": 0.77}, "Mo": {"effective_coordination_number": 3.73, "oxygen_bond_angstrom": 1.767, "share_of_its_oxygens_on_Si": 0.13, "share_of_its_oxygens_on_Hf": 0.53}}, "Si_O_Si_bridges": 44, "oxygens_on_one_Si": 8, "O_O_bonds": 0}, "structure_from_the_learned_potentials": {"cell_angstrom": [10.5, 10.5, 30.0], "elements": "Si O Si O Si O Si Si O O O Si O Si O O O Si O O O O Si O Si O O O O Si O O O O O O Si Si Si Si Si O O O O O Si O O O O O O O O O Si O O O Si Si O O O Si O Si O O Si Si O O Hf Hf O O Hf O Hf O O O O Hf Hf O Hf O Hf O O Hf O O O O O Hf O Hf O O O O Hf O O O O Hf O O Hf O O Hf Hf O O Hf O Hf Hf O Hf O O O Hf O O O Hf O O O O O O Hf Hf O Mo O O O B O O O O B O Mo O O B Mo O O O O O B O Mo O O", "tags": "01010000111111011111110110011001001011101000011110000010000101001101001012122112212112211222111221112121111122121111221112221212122122122212122211111111111111111111111111", "positions_angstrom": [[3.743, 9.258, 7.426], [4.852, 3.628, 11.062], [0.996, 9.025, 6.584], [3.002, 1.768, 10.49], [5.669, 6.847, 7.592], [3.729, 0.395, 7.639], [1.188, 6.043, 6.265], [9.689, 3.949, 6.034], [9.503, 9.23, 12.468], [3.1, 8.243, 12.321], [9.408, 3.745, 12.973], [8.709, 1.31, 9.46], [1.179, 7.706, 10.513], [1.64, 4.473, 10.933], [6.398, 7.084, 9.017], [10.497, 0.839, 17.33], [0.109, 2.336, 14.823], [9.744, 3.745, 14.578], [0.238, 4.684, 10.137], [8.844, 10.492, 10.369], [5.456, 5.206, 12.965], [1.596, 3.202, 11.978], [3.985, 4.706, 6.386], [8.697, 1.214, 12.73], [1.91, 1.613, 11.707], [5.349, 4.508, 5.461], [6.988, 3.467, 7.294], [8.784, 2.59, 10.495], [2.675, 0.616, 12.766], [10.188, 5.199, 8.699], [9.614, 4.097, 7.661], [0.45, 0.934, 11.518], [8.946, 6.193, 8.984], [3.477, 3.138, 6.625], [2.142, 5.726, 11.81], [4.702, 2.614, 8.706], [6.105, 4.341, 11.726], [8.263, 8.157, 12.537], [3.837, 3.049, 9.982], [4.295, 1.884, 7.322], [8.504, 2.714, 12.116], [2.595, 9.152, 6.277], [4.532, 5.652, 7.637], [8.241, 4.316, 5.328], [0.747, 9.041, 8.195], [2.72, 4.195, 9.738], [1.798, 7.298, 12.007], [8.009, 7.574, 11.048], [8.718, 7.059, 13.589], [8.18, 1.117, 6.29], [0.695, 7.567, 5.918], [9.844, 1.242, 8.299], [0.072, 10.287, 6.096], [0.232, 5.026, 5.447], [2.346, 9.93, 10.598], [2.716, 5.594, 5.861], [6.854, 4.629, 6.143], [5.634, 1.477, 6.51], [7.288, 1.22, 8.701], [6.98, 3.155, 12.368], [9.772, 1.103, 6.648], [9.561, 0.173, 11.812], [5.046, 8.304, 7.089], [3.22, 8.6, 8.819], [7.019, 5.192, 10.704], [7.626, 6.502, 9.921], [6.85, 6.189, 6.653], [1.777, 8.834, 9.508], [0.929, 5.877, 7.876], [10.278, 2.436, 5.85], [3.297, 9.815, 11.957], [7.044, 1.832, 7.205], [9.382, 7.891, 21.081], [2.962, 3.054, 22.659], [7.349, 7.356, 16.906], [1.713, 6.546, 24.245], [5.816, 4.8, 24.669], [8.662, 2.84, 18.649], [3.247, 9.841, 20.273], [0.566, 4.797, 24.672], [1.713, 3.048, 24.245], [9.162, 1.354, 20.979], [8.211, 3.047, 22.66], [6.745, 8.426, 21.218], [6.077, 3.727, 19.186], [9.625, 8.296, 23.141], [6.963, 3.048, 24.246], [6.667, 1.705, 20.653], [2.555, 3.188, 20.47], [0.568, 8.297, 24.666], [4.375, 8.3, 23.141], [5.49, 10.05, 22.856], [0.118, 9.917, 14.923], [7.552, 6.773, 20.724], [6.767, 4.854, 21.057], [0.568, 1.298, 24.668], [8.21, 6.551, 22.659], [1.76, 5.164, 20.495], [8.457, 3.493, 15.533], [5.187, 1.781, 19.191], [3.009, 4.802, 24.618], [0.258, 6.649, 20.298], [0.239, 6.545, 22.856], [7.602, 5.5, 17.491], [4.221, 8.256, 21.062], [3.525, 2.78, 18.839], [7.298, 10.22, 20.625], [9.343, 5.06, 20.857], [0.241, 3.048, 22.855], [2.959, 10.048, 22.658], [6.927, 9.008, 12.964], [9.626, 4.796, 23.142], [1.43, 10.493, 19.938], [0.804, 2.674, 19.889], [7.447, 3.597, 17.2], [8.899, 9.839, 19.275], [8.26, 1.302, 24.617], [1.712, 10.047, 24.243], [10.416, 1.024, 19.37], [3.842, 1.31, 20.906], [5.201, 7.152, 17.343], [9.626, 1.299, 23.142], [5.817, 1.298, 24.671], [6.961, 6.549, 24.244], [8.075, 3.221, 20.511], [3.01, 8.298, 24.616], [3.315, 6.519, 20.549], [3.01, 1.3, 24.611], [3.447, 6.261, 18.486], [8.257, 4.8, 24.614], [4.375, 4.8, 23.142], [10.456, 5.113, 14.996], [8.261, 8.299, 24.618], [8.21, 10.05, 22.66], [10.314, 7.08, 14.865], [5.489, 3.049, 22.857], [2.96, 6.549, 22.659], [5.818, 8.301, 24.668], [4.356, 4.611, 20.893], [0.237, 10.047, 22.856], [5.452, 10.285, 19.538], [4.378, 1.298, 23.14], [6.964, 10.049, 24.246], [5.489, 6.55, 22.854], [9.927, 0.797, 15.64], [3.149, 8.993, 18.232], [8.185, 0.651, 15.656], [6.435, 9.349, 16.71], [9.118, 8.478, 18.98], [7.889, 7.77, 18.885], [3.742, 8.73, 15.53], [0.904, 7.474, 13.293], [3.714, 6.046, 15.296], [4.798, 6.459, 18.402], [1.498, 7.445, 16.35], [5.272, 5.494, 14.79], [5.716, 4.142, 15.82], [5.819, 0.203, 14.194], [5.662, 4.729, 20.156], [3.148, 7.853, 16.833], [4.305, 0.553, 16.485], [6.343, 1.761, 17.33], [9.018, 7.881, 16.165], [5.574, 6.146, 19.526], [4.924, 9.98, 12.081], [5.892, 9.873, 13.048], [10.239, 7.767, 18.717], [5.921, 0.362, 16.047], [6.424, 6.771, 15.09], [1.82, 7.828, 20.495]]}, "structure_after_r2SCAN": {"cell_angstrom": [10.5, 10.5, 30.0], "elements": "Si O Si O Si O Si Si O O O Si O Si O O O Si O O O O Si O Si O O O O Si O O O O O O Si Si Si Si Si O O O O O Si O O O O O O O O O Si O O O Si Si O O O Si O Si O O Si Si O O Hf Hf O O Hf O Hf O O O O Hf Hf O Hf O Hf O O Hf O O O O O Hf O Hf O O O O Hf O O O O Hf O O Hf O O Hf Hf O O Hf O Hf Hf O Hf O O O Hf O O O Hf O O O O O O Hf Hf O Mo O O O B O O O O B O Mo O O B Mo O O O O O B O Mo O O", "tags": "01010000111111011111110110011001001011101000011110000010000101001101001012122112212112211222111221112121111122121111221112221212122122122212122211111111111111111111111111", "positions_angstrom": [[3.743, 9.258, 7.426], [4.825, 3.643, 11.052], [0.996, 9.025, 6.584], [3.028, 1.716, 10.502], [5.669, 6.847, 7.592], [3.729, 0.395, 7.639], [1.188, 6.043, 6.265], [9.689, 3.949, 6.034], [9.416, 9.206, 12.455], [3.036, 8.181, 12.31], [9.365, 3.766, 12.934], [8.707, 1.304, 9.451], [1.185, 7.624, 10.45], [1.613, 4.414, 10.921], [6.398, 7.084, 9.017], [10.044, 0.81, 17.123], [0.049, 2.326, 14.745], [9.708, 3.746, 14.537], [0.216, 4.658, 10.132], [8.821, 10.485, 10.357], [5.483, 5.259, 12.894], [1.561, 3.134, 11.95], [3.985, 4.706, 6.386], [8.706, 1.217, 12.725], [1.902, 1.549, 11.69], [5.349, 4.508, 5.461], [6.988, 3.467, 7.294], [8.788, 2.578, 10.484], [2.663, 0.551, 12.753], [10.188, 5.199, 8.699], [9.614, 4.097, 7.661], [0.438, 0.87, 11.524], [8.946, 6.193, 8.984], [3.477, 3.138, 6.625], [2.119, 5.659, 11.806], [4.702, 2.614, 8.706], [6.102, 4.336, 11.686], [8.174, 8.141, 12.498], [3.826, 3.016, 9.983], [4.295, 1.884, 7.322], [8.482, 2.712, 12.09], [2.595, 9.152, 6.277], [4.532, 5.652, 7.637], [8.241, 4.316, 5.328], [0.747, 9.041, 8.195], [2.681, 4.127, 9.722], [1.747, 7.229, 11.964], [7.953, 7.597, 10.999], [8.59, 6.984, 13.498], [8.18, 1.117, 6.29], [0.695, 7.567, 5.918], [9.844, 1.242, 8.299], [0.072, 10.287, 6.096], [0.232, 5.026, 5.447], [2.274, 9.89, 10.587], [2.716, 5.594, 5.861], [6.854, 4.629, 6.143], [5.634, 1.477, 6.51], [7.288, 1.22, 8.701], [6.948, 3.128, 12.336], [9.772, 1.103, 6.648], [9.533, 0.142, 11.799], [5.046, 8.304, 7.089], [3.22, 8.6, 8.819], [7.035, 5.158, 10.661], [7.62, 6.49, 9.902], [6.85, 6.189, 6.653], [1.763, 8.787, 9.486], [0.929, 5.877, 7.876], [10.278, 2.436, 5.85], [3.24, 9.744, 11.922], [7.044, 1.832, 7.205], [8.887, 7.781, 20.767], [2.501, 2.919, 22.44], [7.276, 7.34, 16.927], [1.252, 6.411, 24.026], [5.355, 4.666, 24.45], [8.414, 2.776, 18.536], [2.823, 9.765, 20.103], [0.105, 4.662, 24.453], [1.252, 2.913, 24.026], [8.916, 1.406, 20.836], [7.75, 2.913, 22.441], [6.214, 8.174, 21.217], [5.728, 3.552, 18.984], [9.164, 8.161, 22.922], [6.502, 2.914, 24.027], [6.346, 1.398, 20.298], [2.261, 2.996, 20.196], [0.108, 8.162, 24.447], [3.914, 8.165, 22.922], [5.029, 9.915, 22.637], [-0.129, 9.928, 14.802], [7.03, 6.571, 20.55], [6.309, 4.643, 20.911], [0.107, 1.164, 24.449], [7.749, 6.416, 22.44], [1.358, 4.98, 20.202], [8.423, 3.464, 15.494], [4.862, 1.564, 18.751], [2.548, 4.667, 24.399], [-0.197, 6.344, 20.063], [-0.222, 6.41, 22.637], [7.472, 5.482, 17.544], [3.721, 8.118, 20.841], [3.246, 2.622, 18.559], [6.741, 9.854, 20.344], [8.877, 4.905, 20.706], [-0.22, 2.914, 22.636], [2.499, 9.913, 22.439], [6.853, 9.004, 12.949], [9.165, 4.662, 22.923], [1.013, 10.357, 19.725], [0.553, 2.544, 19.51], [7.294, 3.592, 17.097], [8.594, 9.76, 19.273], [7.799, 1.167, 24.398], [1.251, 9.912, 24.024], [10.009, 0.945, 19.191], [3.447, 1.194, 20.696], [5.024, 7.185, 17.256], [9.165, 1.164, 22.923], [5.357, 1.164, 24.452], [6.501, 6.414, 24.025], [7.616, 3.002, 20.348], [2.549, 8.164, 24.397], [2.83, 6.392, 20.304], [2.549, 1.165, 24.392], [3.184, 6.244, 18.237], [7.796, 4.665, 24.395], [3.914, 4.665, 22.923], [10.404, 5.112, 14.962], [7.8, 8.164, 24.399], [7.749, 9.915, 22.441], [10.177, 7.068, 14.766], [5.028, 2.914, 22.638], [2.5, 6.414, 22.44], [5.358, 8.166, 24.449], [3.93, 4.477, 20.625], [-0.224, 9.913, 22.637], [4.956, 10.06, 19.321], [3.917, 1.164, 22.921], [6.503, 9.914, 24.028], [5.028, 6.416, 22.635], [9.642, 0.827, 15.417], [2.798, 8.954, 18.059], [7.865, 0.678, 15.344], [6.412, 9.322, 16.574], [8.726, 8.334, 19.219], [7.309, 7.913, 18.94], [3.643, 8.795, 15.435], [0.773, 7.434, 13.18], [3.629, 6.071, 15.138], [4.541, 6.417, 18.232], [1.355, 7.457, 16.126], [5.208, 5.527, 14.704], [5.618, 4.141, 15.711], [5.538, 0.116, 14.098], [5.258, 4.541, 19.953], [2.984, 7.86, 16.67], [4.308, 0.542, 16.696], [6.323, 1.714, 17.135], [8.856, 7.861, 16.025], [5.267, 5.965, 19.325], [4.87, 9.883, 11.936], [5.774, 9.809, 12.965], [9.642, 7.473, 18.577], [5.847, 0.299, 15.91], [6.365, 6.77, 15.093], [1.297, 7.61, 20.268]]}, "run_times": ["melt and quench of 2 cells with the learned potential PET-MAD, 64 runs (170 atoms): 2,168 to 5,358 s each on 4 vCPUs (AMD EPYC, Intel Xeon).", "r²SCAN relaxation, 128 runs (170 atoms): 112 to 1,341 s each on 16 vCPUs (AMD EPYC, Intel Xeon).", "HSE06 single point, 4 runs (170 atoms): 652 to 922 s each on 16 vCPUs (AMD EPYC, Intel Xeon)."]}